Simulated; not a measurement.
{"formula": "NaBaTiNbO6", "space_group": "F-43m", "property": "band gap", "method": {"name": "HSE06, without phonons or spin–orbit coupling, but for the values that name the coupling", "program": "dft", "known_error": "In our tests on 25 oxides of early transition metals to which it gave 2 to 4 eV, HSE06 missed the measured gap, mostly an edge of absorption, by 0.4 eV on average, and was usually too wide."}, "values": {"band_gap_eV": 3.05, "gap_type": "direct", "valence_top_at": "Γ", "conduction_bottom_at": "Γ", "least_direct_gap_eV": 3.05, "band_gap_with_spin_orbit_eV": 3.02}, "structure": {"cell": {"a": 7.941}, "sites": [["Na", "4a", 0, 0, 0], ["Ba", "4b", 0.5, 0.5, 0.5], ["Ti", "4c", 0.25, 0.25, 0.25], ["Nb", "4d", 0.75, 0.75, 0.75], ["O", "24g", 0.0012, 0.25, 0.25]], "relaxed_in": "r²SCAN", "starting_structure": "a calculated one from the Materials Project"}, "ground_state": {"method": "r²SCAN", "program": "dft", "energy_above_hull_meV_per_atom": 25, "band_gap_eV": 2.08, "magnetic_order": "none"}, "notes_on_the_results": {"notes": ["The gap with spin–orbit coupling is HSE06's, less the 0.03 eV that the coupling takes from the gap in r²SCAN on this structure."]}, "run_times": {"this_property": ["HSE06 single point (10 atoms, 4×4×4 k-mesh): 8 s on 16 vCPUs (Intel Xeon).", "r²SCAN+SOC single point with band energies (10 atoms, 4×4×4 k-mesh, with a search for the band edges over many further k-points): 13 s on 16 vCPUs (Intel Xeon).", "Together these used 5.6 vCPU-minutes.", "Of these, the runs added for a study of the band edges with spin–orbit coupling (methods run: r²SCAN+SOC) used 3.5 vCPU-minutes.", "A calculation may also rest on runs that weren't added for it."]}}